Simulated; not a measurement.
{"subject": "A step of wet etching: the Sc–N bond of ScF₂(H₂O)–NHSc(OH)₂(H₂O), attacked in water by water, with 3 further water molecules", "context": "The cluster is a free molecule that stands for one site of ScN, with no lattice to hold it. A metal starts with at most four neighbours here, fewer than it has in many solids, and so may react far more easily than its film. Its levels include its uptake of water, which is taken to be fast, so they aren't like for like with a nonmetal's. It can take up only the case's own few waters, which it shares with any second metal, so it may still have too few. The etchant is met in rinses and every aqueous bath. Clusters and etchants are crossed systematically, so this needn't be a workable etch, and one step's rate isn't a film's etch rate.", "cluster_smiles": "[OH][Sc]([OH])(<-[OH2])[NH:2][Sc:1](<-[OH2])([F])[F]", "etchant_smiles": "[OH2:3]", "numbered_atoms": "1 is the centre, 2 leaves it, and 3 or an atom like it attacks. Protons on N, O, S and halogens are free to move, so the names are of the starting forms.", "total_charge": 0, "method": {"search": "A learned potential (OrbMol-v2), with a correction for the solvent that we fitted to DFT, searched at random for the complexes, intermediates and saddles, with protons passing directly or by way of the other molecules. It kept only paths on which the named etchant breaks the named bond, though a water may bind the centre too, and which leave the cluster's other bonds whole. So an attack by another of the molecules, on another bond or on a capping group may be faster. It also left out structures with a further bridge to a metal, which can be much lower. Most of that search ran on a quicker network that we taught to copy the potential, which then refined the lowest. A second search tried more of the waters on each metal, and other ways of sharing them and their protons, at the minima and saddles of the likelier paths, and a third did so again at those that then seemed to decide the barrier. DFT converged those that seemed clearly lower, and ωB97M-V chose among them. B3LYP-D4 binds each of a metal's ligands about 10 kJ/mol more weakly than ωB97M-V. That, and its liking for H₃O⁺, were then allowed for in choosing those forms, the paths and the side wells. All structures are closed shells, so no path by way of radicals, or of the solid's own electrons and holes, was searched.", "structures_and_vibrations": "B3LYP-D4 in PySCF, in a C-PCM continuum of water with SMD's radii (but at least 2 Å for metals), then converged the lowest candidates, followed each saddle downhill to both its ends by relaxations in short steps, and gave the vibrations, by differences of its forces. Its basis is def2-SVP on H to F, and def2-TZVP on heavier atoms without the main groups' f functions, with diffuse functions on N, chalcogens and halogens. Every structure, vibration and energy here is from DFT or beyond. ", "energies": "Final energies are single points by PySCF, in the def2-TZVPD basis with density fitting, in SMD's continuum of water at 25 °C, with SMD18's radii for Br and I and at least 2 Å for each metal. Elements past Kr have def2's scalar-relativistic core potentials, and there is no other relativity, no spin–orbit coupling and no counterpoise correction. The second continuum is C-PCM, with 1.2 times the van der Waals radii (1.32 Å for H, and at least 2.4 Å for metals) and no surface tensions. The values in a vacuum are on the same structures. There most ions with two or more negative charges don't bind their last electrons, which only the basis holds in. CCSD(T) is a composite estimate of its basis limit in a vacuum, with ωB97M-V's solvation energy added: Hartree–Fock in quadruple zeta, MP2's correlation extrapolated from triple and quadruple zeta (both by PySCF), and Psi4's DLPNO-CCSD(T) less its local MP2 in triple zeta, with its normal cut-offs, but for a tight one on pairs and looser ones on triples. The bases are jun-cc-pV(n+d)Z for H, B to F and Al to Cl, cc-pwCVnZ for the d block, and aug-cc-pwCVnZ less its highest diffuse shell for the heavier p block, with core potentials from Cu on. The d block's outer cores and the heavier p block's d shells are correlated, and other cores are frozen. On 14 small reactions of ours, the local approximation was 0.014 eV (0.6% of their mean size) from canonical CCSD(T) on average, and at most 0.04 eV (3%), and bound every complex a little too weakly.", "charges_and_bond_orders": "Charges, Wiberg's bond orders (both in intrinsic atomic orbitals) and frontier levels are ωB97M-V's in SMD. Atoms are numbered by their lines in that point's own structure, and angles are in degrees.", "free_energies": "A free energy adds to each method's energy the zero-point and thermal terms of a rigid rotor and harmonic oscillator, with Grimme's free-rotor entropy for soft modes, at 1 mol/L. Each state is the lowest arrangement that was found for it, with no symmetry number or entropy of conformers, so values are for one bond. Changes of conformer and of hydrogen bonds, the moves of protons away from an intermediate's centre or within the reactants' and products' complexes, and a metal's uptake of water are all taken to be fast.", "barriers_and_rates": "The barrier is the largest rise in free energy along the path, from the separate reactants, their complex, or any intermediate that is reached before that rise's top. B3LYP-D4, with estimated thermal terms, judges which minima off the path are so reached. But where such a minimum seemed deep enough to raise the barrier, and its way in lay within about 30 kJ/mol of that top, ωB97M-V at 25 °C settles it for all methods. Every method's barrier is along the path that is lowest by ωB97M-V, which needn't be its own lowest. Rates are Eyring's, with no tunnelling or recrossing. The continuum is that of pure water at 25 °C at every temperature, which is a rough stand-in for a hot or concentrated bath, and its own entropy is counted in the energy. Bringing molecules together costs a gas's entropy here, so a barrier from the separate reactants probably grows too fast with temperature, by roughly 15 kJ/mol in 100 K, and these rates give no reliable activation energy."}, "known_errors": "These calculations missed their check against measurements, in every method. On 31 measured rates of molecules in water, ωB97M-V's barriers are 13 kJ/mol (17%) off on average, which is over a hundredfold in rate. It orders 49 of 53 clearly different pairs of molecules' rates rightly, but its differences are about as far off as the measured ones are large. Against 19 etch rates of Si, Ge and their compounds, each taken as one site's barrier, it's 27 kJ/mol (30%) off, and orders only 16 of 21 clear pairs rightly, so it doesn't predict selectivities. Its 22 activation energies are 30 kJ/mol (51%) too low on average. No molecule tested an oxidation, fluoride's attack on Si, or any bond of Si or Ge but Si–O, and nothing tested HfO₂, ZrO₂, a low-k film or any III–V compound but AlN. For metals, ωB97M-V's barriers are 15 kJ/mol (29%) too low on average for eight exchanges on dissolved Al and Ga. Against nine etch rates of metals' oxides they are 44 (54%) too low, and order only 8 of 14 clear pairs rightly. In our own tests, three new searches in place of the one, with an earlier and less thorough way of following them up, moved 102 barriers by 4 kJ/mol (6%) on average, 13 of them by over 10, and by at most 26. Converging and vibrating the structures again in a triple-zeta basis on every atom moved 21 smaller cases' barriers by 1.2 kJ/mol (1.4%) on average, and by at most 4. The forces leave out the grid's response. Adding it, on a finer grid, moved 34 structures' free energies by 0.3 kJ/mol on average (0.4% of a typical barrier), and by at most 3.", "separate_reactants": {"about": "The zero of every level is the cluster alone at 1 mol/L, and the etchant together with its waters at 13.8 mol/L, which is pure water's 55.3 shared among such clusters, each in the continuum. The cluster's form has NH₂(Sc)(Sc) and OH(Sc) in place of the named form's NH(Sc)(Sc) and OH₂(Sc), since none was found that is clearly lower by ωB97M-V. Its metal has taken up no more water there, so the other levels include any that it then binds.", "cluster": {"centre": "Sc6", "centre's_charge": 1.55, "centre's_neighbours": [{"atoms": "Sc6–N5", "group": "NH₂(Sc), which leaves", "length_ang": 2.152, "bond_order": 0.49, "charge": -1.04, "hydrogen_bonds_accepted": 0}, {"atoms": "Sc6–O7", "group": "OH", "length_ang": 1.992, "bond_order": 0.63, "charge": -0.88, "hydrogen_bonds_accepted": 1, "angle_from_the_leaving_atom": 104}, {"atoms": "Sc6–F8", "group": "F", "length_ang": 1.918, "bond_order": 0.66, "charge": -0.62, "hydrogen_bonds_accepted": 0, "angle_from_the_leaving_atom": 110}, {"atoms": "Sc6–F9", "group": "F", "length_ang": 1.91, "bond_order": 0.67, "charge": -0.62, "hydrogen_bonds_accepted": 0, "angle_from_the_leaving_atom": 107}], "highest_filled_eV": -10.775, "lowest_empty_eV": 0.477}, "etchant_with_its_waters": {"molecules": "4 H₂O", "highest_filled_eV": -11.552}}, "mechanism": "hydrolysis, in which the metal's uptake of water isn't counted as a step of its own", "lowest_path_found": [{"point": "the reactants' complex", "molecules": "Sc₂H₁₃NO₇F₂ + H₂O", "free_energy_at_25_C_kJ_per_mol": {"ωB97M-V": -82.8, "PBE0-D3(BJ)": -64.5, "r²SCAN-D4": -82.0, "LC-ωPBE-D3(BJ)": -72.6, "ωB97M-V in C-PCM": -103.3}, "energy_without_thermal_terms_by_ωB97M-V_kJ_per_mol": -147.4, "centre": "Sc6", "centre's_charge": 1.43, "centre's_neighbours": [{"atoms": "Sc6–N5", "group": "NH₂(Sc), which leaves", "length_ang": 2.187, "bond_order": 0.48, "charge": -1.02, "hydrogen_bonds_accepted": 0}, {"atoms": "Sc6–O7", "group": "OH₂", "length_ang": 2.2, "bond_order": 0.33, "charge": -0.75, "hydrogen_bonds_accepted": 0, "angle_from_the_leaving_atom": 83}, {"atoms": "Sc6–F8", "group": "F", "length_ang": 1.938, "bond_order": 0.65, "charge": -0.62, "hydrogen_bonds_accepted": 0, "angle_from_the_leaving_atom": 99}, {"atoms": "Sc6–F9", "group": "F", "length_ang": 1.973, "bond_order": 0.55, "charge": -0.61, "hydrogen_bonds_accepted": 1, "angle_from_the_leaving_atom": 93}, {"atoms": "Sc6–O10", "group": "OH₂", "length_ang": 2.236, "bond_order": 0.29, "charge": -0.76, "hydrogen_bonds_accepted": 0, "angle_from_the_leaving_atom": 97}, {"atoms": "Sc6–O12", "group": "OH₂", "length_ang": 2.258, "bond_order": 0.29, "charge": -0.7, "hydrogen_bonds_accepted": 0, "angle_from_the_leaving_atom": 170}]}, {"point": "saddle 1", "what": "Between the two ends of its descents, Sc6–N5 breaks and H17 moves from O7 to N5.", "unstable_mode_per_cm": "151i", "that_mode_mostly_changes": ["N5–H17", "N5–Sc6"], "free_energy_at_25_C_kJ_per_mol": {"ωB97M-V": -37.7, "PBE0-D3(BJ)": -17.7, "r²SCAN-D4": -40.5, "LC-ωPBE-D3(BJ)": -27.0, "ωB97M-V in C-PCM": -62.3}, "energy_without_thermal_terms_by_ωB97M-V_kJ_per_mol": -94.5, "centre": "Sc6", "centre's_charge": 1.44, "centre's_neighbours": [{"atoms": "Sc6–N5", "group": "NH₂(Sc), which leaves", "length_ang": 2.858, "bond_order": 0.12, "charge": -1.01, "hydrogen_bonds_accepted": 1}, {"atoms": "Sc6–O7", "group": "OH₂", "length_ang": 2.232, "bond_order": 0.29, "charge": -0.77, "hydrogen_bonds_accepted": 0, "angle_from_the_leaving_atom": 61}, {"atoms": "Sc6–F8", "group": "F", "length_ang": 1.925, "bond_order": 0.67, "charge": -0.61, "hydrogen_bonds_accepted": 0, "angle_from_the_leaving_atom": 168}, {"atoms": "Sc6–F9", "group": "F", "length_ang": 1.945, "bond_order": 0.62, "charge": -0.64, "hydrogen_bonds_accepted": 0, "angle_from_the_leaving_atom": 86}, {"atoms": "Sc6–O10", "group": "OH₂", "length_ang": 2.205, "bond_order": 0.32, "charge": -0.76, "hydrogen_bonds_accepted": 0, "angle_from_the_leaving_atom": 87}, {"atoms": "Sc6–O12", "group": "OH", "length_ang": 2.016, "bond_order": 0.6, "charge": -0.89, "hydrogen_bonds_accepted": 1, "angle_from_the_leaving_atom": 82}], "other_changing_bonds": [{"atoms": "N5–H17", "length_ang": 1.627, "bond_order": 0.18}, {"atoms": "O7–H17", "length_ang": 1.039, "bond_order": 0.63}]}, {"point": "the products' complex", "molecules": "ScH₇O₄F₂ + ScH₈NO₄", "free_energy_at_25_C_kJ_per_mol": {"ωB97M-V": -147.2, "PBE0-D3(BJ)": -128.4, "r²SCAN-D4": -148.4, "LC-ωPBE-D3(BJ)": -139.6, "ωB97M-V in C-PCM": -178.9}, "energy_without_thermal_terms_by_ωB97M-V_kJ_per_mol": -198.8, "centre": "Sc6", "centre's_charge": 1.4, "centre's_neighbours": [{"atoms": "Sc6–N5", "group": "NH₃(Sc), which leaves", "length_ang": 6.27, "bond_order": 0, "charge": -0.81, "hydrogen_bonds_accepted": 0}, {"atoms": "Sc6–O7", "group": "OH", "length_ang": 2.027, "bond_order": 0.61, "charge": -0.87, "hydrogen_bonds_accepted": 1}, {"atoms": "Sc6–F8", "group": "F", "length_ang": 1.956, "bond_order": 0.6, "charge": -0.65, "hydrogen_bonds_accepted": 0}, {"atoms": "Sc6–F9", "group": "F", "length_ang": 1.952, "bond_order": 0.61, "charge": -0.64, "hydrogen_bonds_accepted": 0}, {"atoms": "Sc6–O10", "group": "OH₂", "length_ang": 2.21, "bond_order": 0.32, "charge": -0.75, "hydrogen_bonds_accepted": 0}, {"atoms": "Sc6–O12", "group": "OH₂", "length_ang": 2.302, "bond_order": 0.25, "charge": -0.72, "hydrogen_bonds_accepted": 0}, {"atoms": "Sc6–O13", "group": "OH₂", "length_ang": 2.211, "bond_order": 0.32, "charge": -0.75, "hydrogen_bonds_accepted": 0}]}], "barrier": {"at_25_C_kJ_per_mol": {"ωB97M-V": 45.1, "PBE0-D3(BJ)": 46.8, "r²SCAN-D4": 41.5, "LC-ωPBE-D3(BJ)": 45.6, "ωB97M-V in C-PCM": 41.0}, "range_over_the_methods_kJ_per_mol": 5.8, "that_range_as_percent_of_ωB97M-V's_barrier": 13, "by_ωB97M-V_it_runs": "from the reactants' complex to saddle 1", "its_parts_by_ωB97M-V_kJ_per_mol": {"energy_in_a_vacuum": 90.9, "the_continuum": -38.1, "zero_point_energy": -6.7, "thermal_enthalpy": 0.3, "minus_T_times_entropy": -1.4}, "the_same_rise_by_the_structures'_B3LYP-D4_kJ_per_mol": 49.1}, "rates": [{"celsius": 25, "barrier_by_ωB97M-V_kJ_per_mol": 45.1, "log10_of_the_rate_per_second_in_pure_water": {"ωB97M-V": 4.9, "PBE0-D3(BJ)": 4.6, "r²SCAN-D4": 5.5, "LC-ωPBE-D3(BJ)": 4.8, "ωB97M-V in C-PCM": 5.6}}, {"celsius": 80, "barrier_by_ωB97M-V_kJ_per_mol": 44.8, "log10_of_the_rate_per_second_in_pure_water": {"ωB97M-V": 6.2, "PBE0-D3(BJ)": 6.0, "r²SCAN-D4": 6.8, "LC-ωPBE-D3(BJ)": 6.2, "ωB97M-V in C-PCM": 6.8}}, {"celsius": 160, "barrier_by_ωB97M-V_kJ_per_mol": 44.6, "log10_of_the_rate_per_second_in_pure_water": {"ωB97M-V": 7.6, "PBE0-D3(BJ)": 7.4, "r²SCAN-D4": 8.0, "LC-ωPBE-D3(BJ)": 7.5, "ωB97M-V in C-PCM": 8.1}}], "net_reaction": {"about": "That bond's reaction with the neutral reagent, between separate molecules in the continuum with no explicit water, each at 1 mol/L but for water, which is pure. The form of [OH][Sc]([OH])(<-[OH2])[NH][Sc](<-[OH2])([F])[F] that is used has NH₂(Sc)(Sc) and OH(Sc) in place of the named form's NH(Sc)(Sc) and OH₂(Sc), since none was found that is clearly lower by ωB97M-V. The form of [NH2][Sc]([OH])([OH])<-[OH2] that is used has NH₃(Sc) and OH(Sc) in place of the named form's NH₂(Sc) and OH₂(Sc), since none was found that is clearly lower by ωB97M-V. Against eight measured equilibria, ωB97M-V's net reactions are 28 kJ/mol (109%) too favourable for the four in which HF replaces a borate's OH, and 6 (47%) off on average for the rest.", "smiles": "O + [OH][Sc]([OH])(<-[OH2])[NH][Sc](<-[OH2])([F])[F] >> [NH2][Sc]([OH])([OH])<-[OH2] + [OH][Sc](<-[OH2])([F])[F]", "free_energy_at_25_C_kJ_per_mol": {"ωB97M-V": -51.0, "PBE0-D3(BJ)": -43.7, "r²SCAN-D4": -49.2, "LC-ωPBE-D3(BJ)": -48.1, "CCSD(T)": -48.8, "ωB97M-V in C-PCM": -48.9}, "energy_without_thermal_terms_by_ωB97M-V_kJ_per_mol": -22.0}, "starts_in_the_search": 11949, "series": ["MF₂(H₂O)–NHM(OH)₂(H₂O), in which what changes is the element M", "ScF₂(H₂O)–NHSc(OH)₂(H₂O) with each etchant"], "structures_ang": {"the separate cluster": ["O -0.539 1.293 -2.183", "Sc 0.206 -0.291 -1.379", "O 0.479 -1.817 -2.525", "O 1.953 0.216 -0.275", "N -1.124 -0.804 0.246", "Sc -0.887 0.396 2.017", "O 1.046 0.877 2.007", "F -1.377 -0.634 3.559", "F -2.022 1.917 1.810", "H -0.835 1.536 -3.070", "H 0.369 -1.975 -3.472", "H 2.707 -0.392 -0.223", "H 1.711 0.511 0.684", "H -0.991 -1.793 0.490", "H -2.097 -0.730 -0.074", "H 1.401 1.692 2.391"], "the reactants' complex": ["O -1.148 -0.911 3.675", "Sc -0.269 -0.613 1.926", "O 1.037 -1.859 0.998", "O 1.233 0.645 2.527", "N -0.987 0.955 0.567", "Sc 0.259 1.370 -1.182", "O 1.758 1.872 0.349", "F -0.278 3.204 -1.503", "F -1.013 0.520 -2.428", "O 1.338 -0.587 -1.231", "O -1.864 -1.909 0.988", "O 1.854 1.784 -2.727", "O -1.728 -1.939 -1.682", "H -1.826 -1.580 3.839", "H 0.797 -2.780 0.825", "H 1.094 1.272 3.251", "H 1.621 1.413 1.264", "H -1.942 0.768 0.250", "H 2.669 1.257 -2.754", "H 2.696 1.787 0.124", "H 1.080 -1.173 -1.958", "H 1.258 -1.147 -0.379", "H -1.860 -1.933 -0.012", "H -2.779 -1.726 1.249", "H 2.109 2.692 -2.952", "H -1.044 1.827 1.103", "H -1.507 -1.032 -2.005", "H -2.557 -2.177 -2.122"], "saddle 1": ["O -1.312 -0.219 1.359", "Sc 0.539 0.973 0.956", "O 1.686 -0.691 1.137", "O 1.989 2.293 0.701", "N -0.088 0.816 -1.102", "Sc -0.593 -1.849 -1.998", "O 1.259 -0.807 -2.680", "F -0.538 -3.635 -2.714", "F -1.589 -1.023 -3.451", "O 0.739 -2.508 -0.369", "O -0.883 2.731 1.348", "O -2.040 -1.733 -0.600", "O 0.530 1.101 3.247", "H -1.357 -0.719 2.187", "H 1.163 -1.796 0.247", "H 1.918 3.240 0.524", "H 0.872 -0.034 -2.104", "H -1.106 0.780 -1.208", "H -1.635 -0.843 0.618", "H 1.246 -0.499 -3.600", "H 1.453 -3.111 -0.623", "H 2.650 -0.629 1.084", "H -0.737 3.536 0.826", "H -1.834 2.546 1.280", "H -2.927 -1.468 -0.883", "H 0.176 1.671 -1.604", "H -0.182 1.603 3.676", "H 0.605 0.273 3.746"], "the products' complex": ["O 2.298 0.154 -0.732", "Sc 1.602 0.542 1.299", "O 0.243 1.866 0.620", "O 3.415 1.067 1.869", "N 0.804 0.947 3.434", "Sc -1.276 -0.960 -2.165", "O 0.742 -1.116 -2.278", "F -1.660 -0.114 -3.885", "F -1.734 -2.780 -2.702", "O -1.153 1.106 -1.389", "O 0.941 -1.352 1.415", "O -3.496 -0.751 -1.593", "O -1.192 -1.525 -0.029", "H 2.721 0.865 -1.238", "H -1.114 1.818 -2.044", "H 3.631 1.649 2.611", "H -0.195 0.737 3.521", "H 1.282 0.376 4.137", "H -4.133 -1.222 -2.154", "H 1.148 -1.951 -2.550", "H -0.607 1.419 -0.580", "H -0.248 2.470 1.193", "H 1.680 -0.360 -1.384", "H 1.508 -2.130 1.317", "H -3.836 0.155 -1.520", "H 0.921 1.921 3.725", "H -0.350 -1.484 0.545", "H -1.943 -1.345 0.555"]}, "run_times": ["search by a learned potential (OrbMol-v2) plus a model of solvation (28 atoms): 680 s on 32 vCPUs (AMD EPYC).", "convergence of saddles, with the descents to their ends, by B3LYP-D4 in C-PCM water, in PySCF, 2 runs (28 atoms): 951 to 1,229 s each on 16 vCPUs (AMD EPYC, Intel Xeon).", "relaxation of the lowest candidates by B3LYP-D4 in C-PCM water, in PySCF, 4 runs (28 atoms): 455 to 759 s each on 16 vCPUs (AMD EPYC, Intel Xeon).", "search by a learned potential (OrbMol-v2) plus a model of solvation, 10 runs (11 to 28 atoms): 44 to 1,174 s each on 16 vCPUs (AMD EPYC, Intel Xeon).", "vibrations by B3LYP-D4 in C-PCM water, in PySCF, 3 runs (28 atoms): 755 to 1,185 s each on 32 vCPUs (AMD EPYC).", "def2-TZVPD single points in PySCF, in four functionals in SMD water, and in ωB97M-V also in C-PCM and a vacuum, 5 runs (28 atoms): 843 to 1,072 s each on 8 vCPUs (AMD EPYC, Intel Xeon).", "relaxation of the lowest candidates by B3LYP-D4 in C-PCM water, in PySCF (16 atoms): 419 s on 8 vCPUs (AMD EPYC).", "vibrations by B3LYP-D4 in C-PCM water, in PySCF (16 atoms): 328 s on 16 vCPUs (AMD EPYC).", "relaxation of the lowest candidates by B3LYP-D4 in C-PCM water, in PySCF, 4 runs (3 to 12 atoms): 17 to 150 s each on 4 vCPUs (AMD EPYC).", "vibrations by B3LYP-D4 in C-PCM water, in PySCF, 4 runs (3 to 12 atoms): 7 to 235 s each on 4 vCPUs (AMD EPYC, Intel Xeon).", "search by a learned potential (OrbMol-v2) plus a model of solvation, 2 runs (3 to 8 atoms): 10 to 172 s each on 4 vCPUs (AMD EPYC).", "def2-TZVPD single points in PySCF, in four functionals in SMD water, and in ωB97M-V also in C-PCM and a vacuum, 5 runs (3 to 16 atoms): 18 to 558 s each on 4 vCPUs (AMD EPYC)."]}